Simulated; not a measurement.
{"formula": "PbEuF7", "space_group": "P2_1", "property": "relaxed structure and formation energy", "method": {"name": "r²SCAN", "program": "dft", "known_error": "On oxides and halides in our tests, it missed measured formation enthalpies by 0.07 eV per atom and volumes by 1% on average. Its competing phases and elements may have used any of our builds. Put on one zero, their energies agreed within 0.13 meV per atom in nine of ten, but about one magnetic run in fifty ended in another state."}, "notes": ["A learned potential took the relaxation's first steps, and DFT finished it. No distortion of lower symmetry was looked for, except any that an order of spins or orbitals brings, so the crystal may be unstable against one.", "The values with spin–orbit coupling rest on a further run, with no atom moved and the spins started along c. All the others leave it out. In our tests on four compounds of Pb, formation energies lay 0.12 eV per atom below measured enthalpies on average without the coupling, and 0.03 below with it.", "The hull is built from a list of measured and predicted phases of these elements, in the same method. Most of those were relaxed by a learned potential and then loosely by DFT, which in a few left the potential's cell as it was.", "Without spin–orbit coupling, which lowers free atoms of Tl, Pb, Bi and Po, the cohesive energy is too high.", "A label such as F1 counts that element's sites, in the structure's order.", "r²SCAN puts Eu's filled 4f levels too high, which narrows the gap of a compound of divalent Eu or closes it, and its volume can be 5% too small. It also binds trivalent Eu too weakly, by about 0.6 eV for each Eu atom beyond its usual error, in our test against measurement.", "Beside the open 4f shell of trivalent Ce, Eu or Yb, the gap in r²SCAN usually opens at the 4f levels, and was 4 to 8 times too narrow in our tests on five oxides.", "With spin–orbit coupling a gap in r²SCAN is usually too narrow, so it needn't be nearer the real one than the gap without.", "r²SCAN can choose the wrong magnetic order, or give one to a crystal that really has none."], "caution": "Some of these results are doubtful; see the notes after them.", "values": {"formation_energy_eV_per_atom": -2.926, "energy_above_hull_meV_per_atom": 6, "cohesive_energy_eV_per_atom": 4.16, "band_gap_eV": 0.87, "gap_is_direct": true, "least_direct_gap_eV": 0.87, "density_g_per_cm3": 5.6, "volume_Å3_per_atom": 16.22, "magnetic_order": "ferromagnetic", "kind_of_order_is_decided_in_this_method": false, "net_moment_μB_per_formula_unit": 6.0, "formation_energy_with_spin_orbit_eV_per_atom": -2.901, "band_gap_with_spin_orbit_eV": 0.75, "dimensions_of_bonding": 3, "is_polar": true, "nearest_neighbours_Å": {"Pb–F": 2.06, "Eu–F": 2.22}, "neighbours": {"Pb": "6 F at 2.06 to 2.09 Å [PbF₆ octahedron, angles 85 to 95°]", "Eu": "8 F at 2.22 to 2.42 Å [EuF₈ triangular dodecahedron]", "F1, F2, F3, F4, F5 and F6": "1 Pb at 2.06 to 2.09 Å and 1 Eu at 2.29 to 2.42 Å", "F7": "2 Eu at 2.22 and 2.25 Å (163° apart)"}, "lowest_mixture_of_other_formulas": [{"formula": "PbF4", "space_group": "I4_1/amd", "share_of_atoms": 0.556, "formation_energy_eV_per_atom": -2.059, "structure_is_from": "OQMD"}, {"formula": "EuF3", "space_group": "P6_3cm", "share_of_atoms": 0.444, "formation_energy_eV_per_atom": -3.995, "structure_is_by_analogy": true}], "energy_above_that_mixture_meV_per_atom": -7}, "structure": {"cell": {"a": 6.15, "b": 5.801, "c": 8.375, "beta": 102.25}, "sites": [["Pb", "2a", 0.1892, 0, 0.2717], ["Eu", "2a", 0.344, 0.9918, 0.8113], ["F", "2a", 0.0297, 0.2239, 0.7353], ["F", "2a", 0.0888, 0.7032, 0.7337], ["F", "2a", 0.1241, 0.9857, 0.0197], ["F", "2a", 0.2426, 0.9883, 0.5226], ["F", "2a", 0.3705, 0.3058, 0.2876], ["F", "2a", 0.4693, 0.7954, 0.2893], ["F", "2a", 0.4797, 0.6965, 0.9768]], "relaxed_in": "r²SCAN", "before_relaxation": {"source": "a guess, made by putting other elements into another crystal's structure, and relaxing or resizing it with learned potentials", "space_group": "P2_1", "cell": {"a": 6.213, "b": 5.841, "c": 8.425, "beta": 102.72}, "sites": [["Pb", "2a", 0.1875, 0, 0.2737], ["Eu", "2a", 0.3448, 0.9942, 0.8126], ["F", "2a", 0.0583, 0.2511, 0.7419], ["F", "2a", 0.0689, 0.7317, 0.7356], ["F", "2a", 0.1308, 0.9982, 0.0222], ["F", "2a", 0.2299, 0.9919, 0.5229], ["F", "2a", 0.3988, 0.2813, 0.293], ["F", "2a", 0.4417, 0.7635, 0.2953], ["F", "2a", 0.4741, 0.7063, 0.9838]]}}, "notes_on_the_results": {"notes": ["Through its 6 F, Pb shares corners with 6 Eu. Through its 8 F, Eu shares corners with 6 Pb and 2 Eu.", "The formation energy is relative to fcc Pb, distorted bcc Eu (antiferromagnetic in r²SCAN) and F₂ molecules.", "The crystal lies 6 meV per atom above another structure of this formula, one built by analogy with a form of EuSnF₇, in space group P2_1/c. That structure has a formation energy of −2.932 eV per atom and 16.0 Å³ per atom, and is listed with 36 atoms in its primitive cell. On its own mesh of k-points, that structure's gap is 0.9 eV in r²SCAN (a full calculation may find another magnetic order, and a gap that differs by about 1 eV).", "The PbF₄ in the mixture lies 20 meV per atom below a measured form, which is in space group I4/mmm (COD 1528583).", "The EuF₃ in the mixture lies 3 meV per atom below a measured form, which is in space group Pnma (COD 1532444).", "Its Eu has a moment of about 6 μB, which marks it as trivalent, or nearly so. The real trivalent ion has no moment in its ground state, since its orbital moment, which is left out here, cancels its spin. r²SCAN also puts its one empty majority-spin 4f level at or just above the Fermi level, which closes any real gap or makes it far too narrow.", "The magnetic order is undecided, since the lowest states are too close to rank with confidence.", "The band gap is direct, at Γ. Both edges of the gap belong to the majority spin."]}, "run_times": {"relaxation_and_ground_state": ["The learned potential PET-OMat, first guess at the structure, which DFT may not use (18 atoms): 9 s on 4 vCPUs (AMD EPYC).", "r²SCAN single point (18 atoms, 36 k-points, spin-polarised): 76 s on 4 vCPUs (Intel Xeon).", "r²SCAN single point, 17 runs (spin-polarised): from 16 s (18 atoms, 60 k-points, light settings) to 2.1 min (36 atoms, 72 k-points) on 16 vCPUs, summing to 10 min.", "r²SCAN relaxation (18 atoms, 60 k-points, spin-polarised, 7 steps): 46 s on 16 vCPUs (Intel Xeon).", "r²SCAN single point with band energies, 3 runs (18 atoms, spin-polarised): from 20 s (48 k-points, bands at 14 k-points) to 1.7 min (144 k-points, bands at 160 k-points) on 16 vCPUs (Intel Xeon), summing to 2.8 min.", "r²SCAN+SOC single point with band energies, 2 runs (18 atoms, 48 k-points): 78 s (bands at 14 k-points) and 1.8 min (with a search for the band edges over many further k-points) on 16 vCPUs (Intel Xeon).", "Together these used 4.6 vCPU-hours."]}}